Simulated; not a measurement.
{"formula": "SrZn", "space_group": "R-3m", "property": "one free layer's structure and bands, and the energy to peel it off the crystal", "method": {"name": "r²SCAN+rVV10", "program": "dft", "known_error": "In our tests its exfoliation energies lay within the wide scatter of measurements for three crystals and 35% under the one measurement for a fourth, and of gapless layers only graphene has been compared, whose work function it put 0.3 eV too low."}, "notes": ["The layer's values leave out spin–orbit coupling.", "The layer was relaxed with about 14 Å of vacuum between its images, keeping its symmetry, and wasn't tested for distortions or unstable vibrations. Its cell is converged to about 0.3% by its stress, with any steps made between relaxations in fixed cells.", "The space group and the ground state are the bulk crystal's, as are the sizes of the errors in the later notes, though their warnings about the method hold for the layer too."], "caution": "Some of these results are doubtful; see the notes after them.", "values": {"exfoliation_energy_meV_per_Å2": 36.4, "exfoliation_energy_meV_per_atom": 158, "layer_band_gap_eV": 0.0, "layer_states_at_fermi_level_per_eV_per_atom": 0.55, "layer_work_function_eV": 2.68, "layer_magnetic_order": "none", "layer_thickness_between_outermost_nuclei_Å": 3.96, "layer_strain_when_freed_percent": 0.3, "layer_spacing_in_the_crystal_Å": 7.8, "shortest_contact_between_layers_Å": 4.53}, "structure": {"free_layer": {"layer_group_in_its_standard_setting": "p6/mmm", "cell": {"a": 4.49, "b": 4.49, "gamma": 120.0}, "columns": ["element", "x", "y", "height_Å"], "atoms": [["Sr", 0.0, 0.0, -1.979], ["Sr", 0.0, 0.0, 1.979], ["Zn", 0.3333, 0.6667, 0.0], ["Zn", 0.6667, 0.3333, 0.0]], "relaxed_in": "r²SCAN+rVV10"}, "bulk_crystal": {"cell": {"a": 4.478, "c": 23.388}, "sites": [["Sr", "6c", 0, 0, 0.0871], ["Zn", "6c", 0, 0, 0.3334]], "relaxed_in": "r²SCAN+rVV10", "starting_structure": "a calculated one from the Alexandria database"}}, "ground_state": {"method": "r²SCAN+rVV10", "program": "dft", "energy_above_hull_meV_per_atom": 0, "magnetic_order": "none"}, "notes_on_the_results": {"notes": ["Those differ slightly, which adds to the error of any difference between the runs, and can by itself fail a check.", "The shortest contact between the crystal's layers is Sr–Sr, which may be partly a chemical bond, unlike those in the van der Waals crystals of our tests."]}, "run_times": {"this_property": ["r²SCAN+rVV10 single point (4 atoms, 1,521 k-points): 31 s on 4 vCPUs (AMD EPYC).", "r²SCAN+rVV10 single point (4 atoms, 1,521 k-points): 13 s on 16 vCPUs (AMD EPYC).", "r²SCAN+rVV10 single point, 4 runs (4 atoms, 169 k-points, cell with vacuum): from 13 s to 38 s (spin-polarised) on 4 vCPUs (AMD EPYC), summing to 1.7 min.", "r²SCAN+rVV10 relaxation in a fixed cell, 3 runs (4 atoms, 169 k-points, cell with vacuum, 3 steps): 30 to 33 s each on 4 vCPUs (AMD EPYC), summing to 95 s.", "r²SCAN+rVV10 single point with band energies (4 atoms, 169 k-points, bands at 90 k-points, cell with vacuum): 28 s on 4 vCPUs (AMD EPYC).", "Together these used 20 vCPU-minutes."]}}